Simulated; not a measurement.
{"material": "amorphous SiO₂/largely crystalline HfO₂ with an oxide layer of Ca, at 3.6×10¹⁴ cations/cm²", "family": "thinner and thicker dipole layers between amorphous silica and largely crystalline hafnia", "design": {"dopant": "Ca", "codopant": null, "share": 50, "cations": 4}, "added_cations_1e14_per_cm2": {"Ca": 3.63}, "method": "Learned potentials made this structure. NEP89 quenched the two films, and PET-MAD relaxed them, and then, with every mass set to 25 u, melted the middle of the stack at 5000 K, held it at 3200 K for 4.5 ps, cooled it to 1400 K in 9 ps and then to 100 K, and relaxed it. r²SCAN at 500 eV (PAW, Γ point, dipole correction) then relaxed it for up to 12 steps, towards 0.12 eV/Å. Atoms tagged 0 stayed where the potentials put them, and those tagged 2 moved as one body. The undoped stacks' and crystalline oxides' values were calculated beforehand in the DFT code, with the same PAW files. A threshold shift is the vacuum step of a blank, which is the same stack with a layer of HfO₂, less this stack's. The blank's layer has as many cations as this one. What HSE06 adds to the blank is taken from a blank with eight. No cell was tested for whether bonds still join the silica to the hafnia.", "check_against_measurements": "At this dose the method failed its check. With La, Al and Y, mean shifts from the blank were 0.165 V off, where predicting no shift gives 0.166, though the three came out in the measured order. From the stack with no layer, which wasn't the check's zero, they were 0.05 V off. The measured values were interpolated or scaled from other doses, and the other elements and quantities are unchecked at this one. No measured shift was compared for Ca.", "limits": "There is no silicon channel, gate metal or fixed charge, and the layer was put at the interface by hand. The potentials have no explicit long-range electrostatics. PET-MAD's energies favour large dipoles more than r²SCAN's do, so it probably exaggerates differences between layers. The slab's free faces can set its gap. The melt's height is fixed by an assumed volume for each oxide, which the added thickness mostly repeats.", "note": "This is one small glass. Its step scatters from glass to glass by 0.6 to 1.2 V, depending on the layer, so only the mean of many is a prediction. A state's shares are as the DFT code divides it among the atoms, and another division would give other shares.", "zero_of_the_shifts": "The blank only adds HfO₂ to HfO₂, which should shift nothing, yet its vacuum step lies 0.21 ± 0.05 V from that of the stack with no layer, for an unknown cause. So the zero of these shifts is unsure by about that much, and those from the blank were mostly more negative than the measured ones.", "threshold_shift_of_all_cells_V": {"mean": -0.455, "standard_error": 0.08, "cells": 128, "mean_from_the_stack_with_no_layer": -0.241}, "r2SCAN": {"vacuum_step_hafnia_less_silica_eV": -0.486, "slab_gap_eV": 4.327, "highest_filled_state_shares": {"O": 0.95, "Si": 0.0, "Hf": 0.04, "Ca": 0.0}, "lowest_empty_state_shares": {"O": 0.61, "Si": 0.11, "Hf": 0.14, "Ca": 0.14}, "threshold_shift_V": -1.382, "largest_force_left_eV_per_angstrom": 0.097, "dopants": {"Ca": {"effective_coordination_number": 3.98, "oxygen_bond_angstrom": 2.299, "share_of_its_oxygens_on_Si": 0.71, "share_of_its_oxygens_on_Hf": 0.41}}, "Si_O_Si_bridges": 44, "oxygens_on_one_Si": 8, "O_O_bonds": 0}, "structure_from_the_learned_potentials": {"cell_angstrom": [10.5, 10.5, 28.0], "elements": "O O O O Si O O Si Si Si O O Si O O O O Si Si O O O O O Si Si O Si O O O O O Si Si Si O Si Si Si Si O O O O O O Si O O O O O O O O O O Si Si Si O O Si O O Si O O O Si O O O Hf O O Hf O O O Hf O O Hf O Hf Hf O O O O Hf Hf Hf O O O Hf Hf O O O O O O O Hf Hf Hf Hf O O Hf Hf O O O O Hf O O Hf Hf O Hf O Hf O O O Hf O O O O O O Hf O O O O O O Ca Ca O Ca Ca O O", "tags": "01001011111001110110111010011010100000000111001001101010000100000110111021211212122221222112111221122222221111111222111112112112121212122222121111111111", "positions_angstrom": [[6.782, 2.084, 7.652], [9.386, 7.941, 10.948], [2.41, 1.189, 8.449], [6.141, 0.869, 5.412], [1.147, 5.403, 12.21], [6.708, 7.78, 6.681], [4.56, 8.472, 11.6], [10.477, 0.494, 11.678], [9.984, 4.9, 9.874], [5.474, 7.226, 11.227], [10.197, 1.744, 12.693], [4.824, 8.987, 5.533], [7.979, 6.825, 7.099], [2.667, 2.257, 13.658], [4.785, 5.877, 10.31], [0.787, 5.473, 10.643], [10.348, 5.186, 8.334], [2.415, 0.37, 9.847], [8.278, 7.244, 9.998], [9.706, 1.882, 8.055], [1.351, 0.878, 10.921], [8.925, 7.833, 13.608], [8.555, 5.629, 10.229], [5.014, 4.557, 7.849], [4.656, 2.087, 10.451], [10.426, 5.354, 6.719], [1.465, 5.712, 6.267], [9.598, 3.208, 12.19], [2.189, 9.326, 9.461], [2.702, 5.34, 8.544], [9.794, 3.424, 10.562], [10.083, 3.88, 6.162], [8.153, 3.41, 12.729], [9.359, 0.531, 8.889], [7.016, 2.098, 6.039], [4.957, 0.007, 6.14], [5.346, 5.989, 5.59], [6.513, 0.741, 8.509], [1.21, 9.049, 8.172], [5.143, 7.518, 6.2], [9.977, 2.309, 6.508], [6.738, 7.645, 10.243], [0.136, 9.577, 12.436], [0.155, 4.287, 12.952], [9.336, 6.486, 6.223], [7.905, 10.429, 8.528], [3.793, 0.718, 10.62], [2.366, 6.455, 7.417], [0.948, 1.643, 6.173], [4.716, 2.676, 11.973], [6.053, 1.438, 9.932], [7.331, 5.355, 7.288], [0.783, 6.915, 12.708], [8.602, 1.874, 5.699], [3.987, 3.344, 9.713], [1.222, 7.476, 7.963], [6.362, 3.542, 5.639], [3.753, 7.246, 7.063], [2.174, 0.802, 6.853], [4.379, 4.922, 15.236], [5.979, 4.816, 6.569], [10.334, 9.829, 8.448], [5.356, 10.391, 7.738], [4.13, 4.898, 9.165], [1.809, 9.721, 6.825], [2.629, 4.666, 12.352], [3.508, 3.383, 12.95], [3.577, 0.885, 6.033], [9.352, 0.618, 10.506], [6.13, 6.598, 12.55], [10.01, 8.021, 12.491], [8.545, 7.534, 8.418], [7.643, 5.56, 20.761], [9.434, 4.163, 18.774], [2.391, 6.679, 21.058], [2.253, 6.947, 18.918], [4.687, 4.077, 16.607], [9.393, 1.428, 21.059], [0.529, 6.922, 16.973], [7.64, 8.086, 20.569], [7.712, 4.408, 16.942], [4.141, 4.095, 22.158], [4.133, 2.839, 20.575], [5.891, 8.052, 22.521], [2.39, 1.43, 21.059], [7.69, 6.917, 16.907], [5.893, 6.678, 21.053], [4.14, 9.344, 22.156], [2.394, 5.245, 22.588], [0.615, 9.739, 16.931], [4.067, 6.622, 17.242], [0.638, 8.086, 20.572], [7.622, 8.33, 18.398], [2.39, 0.298, 17.342], [4.272, 2.91, 18.38], [5.894, 5.244, 22.581], [0.639, 2.836, 20.577], [7.831, 9.567, 16.708], [5.842, 0.146, 16.657], [5.892, 1.428, 21.058], [9.392, 2.8, 22.529], [2.389, 8.052, 22.527], [5.891, 10.492, 22.584], [2.392, 10.494, 22.585], [4.141, 0.313, 20.766], [7.641, 2.836, 20.574], [5.901, 4.181, 18.759], [9.349, 5.6, 17.372], [7.588, 2.95, 18.427], [0.648, 3.035, 18.397], [4.089, 8.252, 18.421], [2.773, 5.197, 15.279], [9.342, 9.469, 18.769], [0.641, 9.341, 22.156], [7.642, 9.34, 22.154], [9.392, 10.491, 22.586], [5.592, 5.995, 15.283], [2.358, 9.449, 18.819], [5.852, 9.394, 18.306], [9.342, 0.33, 17.287], [9.363, 6.926, 18.925], [7.642, 0.311, 20.767], [2.185, 5.74, 17.184], [6.032, 5.637, 17.326], [9.39, 8.049, 22.524], [0.602, 8.324, 18.477], [2.457, 4.13, 18.361], [7.643, 4.094, 22.154], [5.886, 1.681, 18.92], [9.39, 5.243, 22.583], [5.743, 9.993, 14.798], [0.642, 4.093, 22.161], [2.374, 1.664, 18.89], [5.89, 2.803, 22.526], [5.972, 6.965, 18.92], [0.642, 0.309, 20.766], [0.643, 5.558, 20.768], [2.39, 2.803, 22.531], [9.393, 6.677, 21.054], [4.133, 8.088, 20.572], [9.43, 1.65, 18.853], [4.14, 5.562, 20.767], [7.594, 1.544, 16.926], [0.674, 1.733, 16.782], [4.663, 4.075, 13.879], [4.418, 10.168, 12.953], [6.401, 4.475, 12.337], [0.456, 4.41, 16.737], [1.0, 3.106, 14.886], [6.945, 7.807, 14.511], [4.139, 1.47, 16.914], [3.841, 9.477, 16.776]]}, "structure_after_r2SCAN": {"cell_angstrom": [10.5, 10.5, 28.0], "elements": "O O O O Si O O Si Si Si O O Si O O O O Si Si O O O O O Si Si O Si O O O O O Si Si Si O Si Si Si Si O O O O O O Si O O O O O O O O O O Si Si Si O O Si O O Si O O O Si O O O Hf O O Hf O O O Hf O O Hf O Hf Hf O O O O Hf Hf Hf O O O Hf Hf O O O O O O O Hf Hf Hf Hf O O Hf Hf O O O O Hf O O Hf Hf O Hf O Hf O O O Hf O O O O O O Hf O O O O O O Ca Ca O Ca Ca O O", "tags": "01001011111001110110111010011010100000000111001001101010000100000110111021211212122221222112111221122222221111111222111112112112121212122222121111111111", "positions_angstrom": [[6.782, 2.084, 7.652], [9.336, 7.983, 10.96], [2.41, 1.189, 8.449], [6.141, 0.869, 5.412], [1.11, 5.475, 12.181], [6.708, 7.78, 6.681], [4.469, 8.424, 11.506], [10.455, 0.535, 11.673], [9.948, 4.94, 9.866], [5.455, 7.225, 11.178], [10.175, 1.798, 12.67], [4.824, 8.987, 5.533], [7.979, 6.825, 7.099], [2.538, 2.252, 13.468], [4.79, 5.867, 10.293], [0.719, 5.569, 10.626], [10.348, 5.186, 8.334], [2.407, 0.376, 9.845], [8.248, 7.271, 9.998], [9.706, 1.882, 8.055], [1.33, 0.882, 10.904], [8.882, 7.895, 13.614], [8.521, 5.66, 10.215], [5.014, 4.557, 7.849], [4.649, 2.101, 10.433], [10.426, 5.354, 6.719], [1.465, 5.712, 6.267], [9.566, 3.26, 12.164], [2.189, 9.331, 9.458], [2.702, 5.34, 8.544], [9.774, 3.46, 10.543], [10.083, 3.88, 6.162], [8.138, 3.441, 12.744], [9.359, 0.531, 8.889], [7.016, 2.098, 6.039], [4.957, 0.007, 6.14], [5.346, 5.989, 5.59], [6.513, 0.741, 8.509], [1.21, 9.049, 8.172], [5.143, 7.518, 6.2], [9.977, 2.309, 6.508], [6.704, 7.678, 10.192], [0.096, 9.628, 12.446], [0.111, 4.355, 12.906], [9.336, 6.486, 6.223], [7.905, 10.429, 8.528], [3.779, 0.73, 10.624], [2.366, 6.455, 7.417], [0.948, 1.643, 6.173], [4.699, 2.74, 11.928], [6.038, 1.439, 9.92], [7.331, 5.355, 7.288], [0.758, 6.984, 12.704], [8.602, 1.874, 5.699], [3.96, 3.331, 9.667], [1.222, 7.476, 7.963], [6.362, 3.542, 5.639], [3.753, 7.246, 7.063], [2.174, 0.802, 6.853], [4.12, 5.002, 15.114], [5.979, 4.816, 6.569], [10.334, 9.829, 8.448], [5.356, 10.391, 7.738], [4.13, 4.898, 9.165], [1.809, 9.721, 6.825], [2.578, 4.707, 12.24], [3.412, 3.391, 12.833], [3.577, 0.885, 6.033], [9.333, 0.642, 10.502], [6.146, 6.654, 12.504], [9.968, 8.071, 12.498], [8.545, 7.534, 8.418], [7.368, 5.559, 20.576], [9.172, 4.171, 18.594], [2.116, 6.678, 20.872], [1.98, 6.945, 18.734], [4.382, 4.135, 16.475], [9.118, 1.427, 20.874], [0.266, 6.921, 16.799], [7.366, 8.086, 20.384], [7.44, 4.409, 16.77], [3.866, 4.095, 21.972], [3.858, 2.838, 20.389], [5.616, 8.051, 22.335], [2.116, 1.43, 20.874], [7.439, 6.922, 16.731], [5.618, 6.677, 20.867], [3.865, 9.344, 21.97], [2.119, 5.244, 22.402], [0.354, 9.733, 16.755], [3.795, 6.642, 17.066], [0.363, 8.085, 20.386], [7.368, 8.337, 18.225], [2.121, 0.297, 17.172], [3.999, 2.923, 18.214], [5.619, 5.243, 22.396], [0.364, 2.836, 20.391], [7.577, 9.558, 16.516], [5.59, 0.188, 16.519], [5.617, 1.428, 20.872], [9.117, 2.8, 22.344], [2.114, 8.052, 22.342], [5.616, 10.492, 22.399], [2.117, 10.494, 22.4], [3.866, 0.313, 20.58], [7.366, 2.835, 20.388], [5.637, 4.182, 18.595], [9.094, 5.592, 17.197], [7.324, 2.946, 18.243], [0.382, 3.028, 18.222], [3.825, 8.27, 18.24], [2.513, 5.246, 15.084], [9.078, 9.483, 18.579], [0.366, 9.34, 21.971], [7.367, 9.34, 21.969], [9.117, 10.49, 22.4], [5.353, 6.05, 15.14], [2.093, 9.448, 18.642], [5.597, 9.404, 18.129], [9.086, 0.322, 17.084], [9.091, 6.931, 18.738], [7.367, 0.31, 20.582], [1.917, 5.745, 17.023], [5.779, 5.648, 17.183], [9.116, 8.049, 22.338], [0.334, 8.326, 18.295], [2.186, 4.131, 18.191], [7.368, 4.093, 21.969], [5.619, 1.673, 18.715], [9.116, 5.243, 22.398], [5.532, 10.019, 14.672], [0.367, 4.092, 21.975], [2.098, 1.666, 18.713], [5.615, 2.803, 22.34], [5.706, 6.981, 18.739], [0.367, 0.309, 20.581], [0.369, 5.558, 20.582], [2.115, 2.802, 22.346], [9.118, 6.676, 20.869], [3.858, 8.088, 20.386], [9.161, 1.654, 18.648], [3.866, 5.561, 20.581], [7.326, 1.55, 16.734], [0.439, 1.73, 16.601], [4.491, 4.07, 13.845], [4.186, 10.048, 12.907], [6.348, 4.52, 12.574], [0.21, 4.403, 16.568], [0.893, 3.086, 14.77], [6.867, 7.906, 14.496], [3.862, 1.504, 16.733], [3.58, 9.495, 16.6]]}, "run_times": ["melt and quench of 2 cells with the learned potential PET-MAD, 64 runs (152 atoms): 1,801 to 5,402 s each on 4 vCPUs (AMD EPYC, Intel Xeon).", "r²SCAN relaxation, 128 runs (152 atoms): 85 to 883 s each on 16 vCPUs (AMD EPYC, Intel Xeon).", "HSE06 single point, 4 runs (152 atoms): 352 to 643 s each on 16 vCPUs (AMD EPYC, Intel Xeon)."]}